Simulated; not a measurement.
{"formula": "Ag2CdO4", "space_group": "I4_1/a", "property": "point defect", "of": {"defect": "Cd vacancy"}, "method": {"name": "r²SCAN supercell at one k-point, searched from several starting structures in PBEsol, corrected for its size, and set against HSE06's band edges", "program": "VASP 6.6.1, with our DFT code for the band edges and the permittivity, and pydefect 0.10.1 for the correction", "known_error": "This sort of defect wasn't checked systematically, but donors' levels deeper than 0.1 eV were 0.4 eV from measured ones on average, and anion vacancies' 0.6 eV; formation energies were 0.5 eV off for Schottky and Frenkel pairs, nearly all in halides, and a like calculation of neutral oxygen vacancies was 0.8 eV off."}, "notes": ["Charges from +4 to −2 were calculated, in a supercell of 70 atoms whose images lie 10.0 Å apart. There, at one mean-value k-point, away from Γ, VASP relaxed 52 defect structures with PBEsol, and then, with r²SCAN, the best at each charge that the defect held. A relaxation stops, often at its first step in the second functional, once it is predicted to gain under 4 meV more in the first or 8 meV in the second, and that gain is counted. One that runs out of steps may have up to 50 meV left. The size correction (after Kumagai and Oba) uses a static permittivity of 11.9 to 16.8 by axis.", "At a charge of 0 or above, the vacancy's holes can bond the anions around it in many ways. So further starting structures brought those anions together, or moved one towards the empty site. The most promising new structures, if any, were also relaxed in r²SCAN, and count where it finds them clearly lower. A still lower one isn't ruled out.", "The remaining notes are on the crystal's structure and ground state.", "The gap of an oxide of Zn, Cd, In or tetravalent Sn in r²SCAN is often half the real one."], "caution": "Some of these results are doubtful; see the notes after them.", "values": {"host_band_gap_eV": 2.15, "stable_charges": [2, 0, -2], "further_charges_may_be_stable": true, "transition_levels": [{"charges": "+2/0", "above_valence_band_eV": 0.68, "below_conduction_band_eV": 1.47}, {"charges": "0/-2", "above_valence_band_eV": 1.03, "below_conduction_band_eV": 1.12}], "formation_energy_with_fermi_level_at_valence_band_top_eV": {"+2": 3.48, "0": 4.84, "-2": 6.91}, "formation_energy_with_fermi_level_in_mid_gap_eV": 4.76, "growth_for_these_energies": {"chemical_potentials_from_elements_at_0_K_eV": {"Cd": -2.38}, "in_equilibrium_with": ["solid AgO from the Materials Project", "solid CdO from the Materials Project"]}}, "structure": {"origin_choice": 2, "cell": {"a": 5.874, "c": 10.033}, "sites": [["Ag", "8c", 0, 0, 0], ["Cd", "4b", 0, 0.25, 0.625], ["O", "16f", 0.1541, 0.0503, 0.8245]], "relaxed_in": "r²SCAN", "starting_structure": "a guess, made by putting other elements into another crystal's structure, and relaxing or resizing it with learned potentials"}, "ground_state": {"method": "r²SCAN", "program": "our DFT code", "energy_above_hull_meV_per_atom": 0, "magnetic_order": "none"}, "notes_on_the_results": {"notes": ["Aligned by the mean electrostatic potential, HSE06's valence-band top lies 0.87 eV below r²SCAN's, and its conduction-band bottom 0.21 eV above r²SCAN's, whose gap is 1.08 eV with the supercell's settings. Unless it is said below, a deep level stays put while those edges move, so its depth changes by that edge's shift.", "The level (+2/0) is where those two charges cross, but the charge +1 may be stable between them, since its electron might trap itself in so polar a crystal, and no distortion that would trap it was calculated. The charge of 0 may not be stable at all, since the state at a charge of +1 may lie lower. The level (0/−2) takes more than one electron at once (negative U), and there the charge −1 lies 0.32 eV higher with its hole self-trapped (and its self-interaction taken out).", "At a charge of −2, its 8 nearest O (at first 2.40 to 2.49 Å away) move about 0.15 Å outwards. At a charge of 0, its 8 nearest O (at first 2.40 to 2.49 Å away) move by up to 0.3 Å outwards and 0.6 Å inwards, and two O have formed a bond of 1.41 Å. At a charge of +2, one O atom nearby moves 1.0 Å towards the site, and then has 1 O at 1.41 Å, while 2 other O atoms move 0.5 to 0.9 Å towards the site, and 4 atoms have between them formed 2 O–O bonds of 1.41 Å.", "By these energies the crystal can't form from O₂ at 1000 K and 1 bar (−1.10 eV for O), so the growth that needs the least of that gas is taken, whether or not it is the best.", "The following capture's numbers are only for information, and aren't settled, since one of its two states is never stable. At a charge of −1 the defect can capture an electron from the conduction-band bottom, which frees 1.44 eV. The atoms then move, by 1.4 amu^½ Å in mass-weighted distance, and give 0.15 eV to phonons, so the emission peaks at 1.29 eV. Of that relaxation, 0.08 eV is the correction for the cell's size, mostly for the ions' polarisation beyond it. The motion and its forces are only those within the cell. They relax too little within the cell for the phonons' energy to be told from noise, but by a classical estimate the band is 0.21 eV wide at half its height at 300 K. As it came, that energy is 46 meV, for a Huang–Rhys factor of 3.2, which is only for information. The two states' parabolas cross 2.8 eV up, which is the classical barrier to capture without light. Any error in HSE06's gap passes into these energies. This capture is at the level (−1/−2), 0.72 eV above the valence-band top and 1.44 eV below the conduction-band bottom. That isn't among the levels above, since the state at a charge of −1 misses being stable by 0.32 eV where it comes nearest. In that state the hole traps itself. 49% of its orbital is on one O, with 8% on one Ag nearby. The O's 2 bonds to Ag, of 1.98 Å, hardly change, and its bond to Cd, of 2.38 Å, lengthens by 0.13 Å.", "These further numbers aren't settled. A state at a charge of +1 isn't counted, since this method can't put a further, loosely held hole on the same footing as the trapped first one. If it is counted, then by r²SCAN's own states, at +3, +2, +1, 0, −1 and −2, without the trapped one, the metastable (+2/+1) lies 0.91 eV below the conduction-band bottom. A carrier in a wide orbital is counted from its band edge there, and moves with it from r²SCAN to HSE06. The energy of so spread a hole depends on the cell. At its one k-point, the perfect crystal's highest filled level lies 0.04 eV below the valence-band top.", "With the Fermi level at the valence-band top, Ag on Cd's site and a distant vacancy of Ag together cost 3.9 eV less, so there this vacancy may turn into such a pair.", "With the Fermi level at the valence-band top, the formation energy is 6.19 eV at a charge of −1. By these runs that charge is never stable.", "The level (+2/0) lies inside r²SCAN's own valence band, and would leave the gap if it moved with that edge to HSE06's. Only the nearest neighbours are listed, so longer bonds may be left out."]}, "run_times": {"this_property": ["Our DFT code, r²SCAN single point (14 atoms, 4×4×4 k-mesh): 5 s on 4 vCPUs (AMD EPYC).", "Our DFT code, HSE06 single point with band energies (14 atoms, 5×5×5 k-mesh, bands at 2 k-points): 81 s on 16 vCPUs (AMD EPYC).", "Our DFT code, r²SCAN single point with band energies (14 atoms, 5×5×5 k-mesh, bands at 4 k-points): 9 s on 4 vCPUs (AMD EPYC).", "Our DFT code, r²SCAN DFPT Γ-point phonons, permittivity and Born charges with their ground state (14 atoms, 128 k-points, further k-points of its own for the field's response): 59 s on 16 vCPUs (AMD EPYC).", "pydefect, finite-size charge corrections, 57 runs: 1 to 5 s each on 4 vCPUs, summing to 2.1 min.", "Its runs, timed or not, include those on the perfect crystal, and any on an element, but not those behind its hull of competing phases."]}}